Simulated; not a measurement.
{"step": "TiI* → Ti* + I*", "face": "Ti₅Si₃(0001)", "about": "Part of a network of reactions for the thermal atomic layer deposition of Ti5Si3 on itself. The slab was cut from the crystal at rev-vdW-DF2's lattice (a = 7.444, c = 5.105 Å), and is 7.7 Å thick, with its lowest 53% of atoms held and Si and Ti outermost. In rev-vdW-DF2 it had the lowest surface energy of 13 endings of 3 low-index faces that aren't polar, each in its smallest cell, at chemical potentials midway between those of the film's equilibria with its two neighbouring solids. It's a magnet in rev-vdW-DF2, with up to 0.3 μB on an atom, and the learned potentials that proposed its structures take no spin. In rev-vdW-DF2's tests of this slab with Cl, CO and an adatom, a finer k-mesh than the energies' moved an energy of adsorption by up to 0.005 eV (0.2%), and more held layers by 0.08 eV (3.8%), where the percentages are of those energies' mean size. The moments lie in the slab's held underside, and the calculated crystal has none. They vary by a few μB a cell with the method and the k-mesh, at little cost in energy. r²SCAN+rVV10 would make the clean slab a stronger magnet, and 10 meV an atom lower than without spin, but that state isn't used.", "method": "Plane-wave PAW DFT in our DFT code. rev-vdW-DF2 made the structures and vibrations, from starts that learned potentials proposed, and r²SCAN+rVV10, optB88-vdW and RPBE are single points on those structures. optB88-vdW is close kin to rev-vdW-DF2, so their agreement shows little, and RPBE has no dispersion, so it binds large fragments too weakly. A star marks what is adsorbed. Each fragment is alone in its cell on a clean face, where a film that grows is crowded and rough. Energies are electronic, with no zero-point energy unless they say so. The slab is Ti54Si36, with its lowest 48 atoms held, in a cell of 1.44 nm² by 22.5 Å, with a dipole correction. Its k-mesh is 2×2 shifted for structures and 3×3 shifted for energies, which are extrapolated from a Gaussian smearing of 0.2 eV. Each energy had a search for lower electronic states. rev-vdW-DF2's also tested for a magnet, and the other methods have spin only where it found one. Wavenumbers are with the slab held still, so by the reduced mass the stretch of a bond to one of its atoms is too low, by up to about half where that atom is much the lighter. Reactants and products are each at their lowest found, and apart, from runs that aren't among those timed here. Atoms count as bonded within 1.22 times the sum of their covalent radii plus 0.1 Å, and hollows of different stacking aren't told apart.", "search": "The learned potential PET-MAD began 18 scans and 40 guesses with the bonds half made, and refined the lowest, which it also tried at 24 other places. Another learned potential climbed from 32 copies of the lowest tops. DFT tried 1 of the lowest paths, and a lower one may exist. Moves between sites and conformers are taken to be faster than the step. One calculator jumped between all these structures, which is the likely cause of any warning on its trajectory's energy.", "known_errors": ["Against 15 barriers of small molecules on Ru, Rh, Ir and NiAl, derived from measurements (three are those of functionals that match molecular beams, one of them RPBE), the mean absolute error was 0.41 eV (46% of the mean size) in rev-vdW-DF2, 0.50 (55%) in r²SCAN+rVV10, 0.35 (39%) in optB88-vdW and 0.16 (18%) in RPBE. On average rev-vdW-DF2 put the 7 from the gas 0.56 eV (77%) too low, the 5 splittings on the surface 0.29 eV (31%) too low and the 3 recombinations 0.28 eV (22%) too high. In rev-vdW-DF2, 29 differences between them of over 0.2 eV (0.87 on average) were 58% off, and 86% had the right sign. So rev-vdW-DF2 missed our pass mark (0.2 eV and 25%, with differences under 50% off and 85% right in sign). RPBE met it. Trends between faces are barely tested. No measured case had a halogen, a precursor or a large ligand, or was on Mo or a silicide.", "In all 26 whole reactions that were checked against tabulated enthalpies (of metal halides, carbonyls and RuO₄), all four methods put the way from the gaseous precursor to the film too far uphill, by a mean 1.6 to 1.9 eV a molecule (47% to 57% of the mean size). Their spread doesn't show this error, and how it's shared among the steps is unknown.", "A random 162 steps were searched again on PET-MAD alone, about three times as hard and from another seed. In rev-vdW-DF2 its top was over 0.1 eV lower (about 14% of a typical barrier) in 24, and that much higher in 11. Only 10 of the lower ones were converged saddles that lead to the products, and those were at most 0.5 eV lower.", "As a test of the program alone, VASP made r²SCAN+rVV10 single points on the same structures for 1099 steps of smaller fragments without spin. Its barriers differed from our DFT code's by a mean 0.004 eV (0.6% of their mean size), and by at most 0.03."], "outcome": "The top is a saddle that was converged on DFT's forces, with a negative curvature along its mode. DFT relaxations from its two sides gave the structures before and after it. Those could stop at 0.05 eV/Å, so either may be a shelf and no true minimum.", "top_above_the_reactants_eV": {"rev-vdW-DF2": 0.1, "r²SCAN+rVV10": 0.12, "optB88-vdW": 0.11, "RPBE": 0.17, "range": "0.07 eV, 56% of their mean size (0.02 eV without RPBE)"}, "reaction_energy_eV": {"rev-vdW-DF2": -0.4, "r²SCAN+rVV10": -0.4, "optB88-vdW": -0.36, "RPBE": -0.2, "range": "0.20 eV, 59% of their mean size (0.04 eV without RPBE)", "signs": "agree"}, "rates": {"about": "By transition-state theory, at kT/h over the highest in free energy of the top and the two sides, with no tunnelling, diffusion or count of equivalent paths. Where two fragments meet, a constant is per site, and is to be multiplied by both coverages. The adsorbate's atoms vibrate harmonically on a rigid slab, with imaginary modes and those under 50 cm⁻¹ raised to that, which understates the entropy of what is loosely bound.", "°C": [200, 300, 400], "forward": {"rev-vdW-DF2_zero_point_change_to_the_top_eV": -0.01, "rev-vdW-DF2_prefactor_over_the_top_at_300_°C_per_s": "1.7e+12", "log10_rate_constant_per_s": {"rev-vdW-DF2": [11.2, 11.4, 11.5], "r²SCAN+rVV10": [11.0, 11.2, 11.4], "optB88-vdW": [11.1, 11.3, 11.4], "RPBE": [10.5, 10.8, 11.0], "range": [0.7, 0.6, 0.5], "range_without_RPBE": [0.2, 0.2, 0.1]}}, "backward": {"rev-vdW-DF2_zero_point_change_to_the_top_eV": -0.01, "rev-vdW-DF2_prefactor_over_the_top_at_300_°C_per_s": "3.7e+12", "log10_rate_constant_per_s": {"rev-vdW-DF2": [7.3, 8.2, 8.9], "r²SCAN+rVV10": [7.1, 8.1, 8.8], "optB88-vdW": [7.6, 8.5, 9.1], "RPBE": [8.6, 9.3, 9.8], "range": [1.5, 1.2, 1.0], "range_without_RPBE": [0.5, 0.4, 0.3]}}}, "in_rev-vdW-DF2": {"apart": {"TiI*": "Ti to 3 Si and 4 Ti; I to 1 Ti", "Ti*": "Ti to 3 Si and 4 Ti", "I*": "I to 3 Ti"}, "along_the_path": {"before": {"eV_against_the_top_on_the_structures_mesh": -0.09, "parting_Ti1–I2_Å": 2.76, "bonded": "Ti to 3 Si and 4 Ti; I to 1 Ti"}, "top": {"eV_against_the_top_on_the_structures_mesh": 0.0, "parting_Ti1–I2_Å": 2.94, "bonded": "Ti to 3 Si and 4 Ti; I to 1 Ti"}, "after": {"eV_against_the_top_on_the_structures_mesh": -0.46, "parting_Ti1–I2_Å": 4.38, "bonded": "Ti to 3 Si and 4 Ti; I to 3 Ti"}}, "at_the_top": {"bonds_to_the_slab_Å": {"Ti1–Ti(s)": [2.54, 3.02, 3.19, 3.33], "Ti1–Si(s)": [2.58, 2.6, 2.67], "I2–Ti(s)": [2.85]}, "own_bonds_Å": {"Ti1–I2": 2.94}, "bader_charge_e": 0.38, "bader_charges_e": {"Ti1": 0.98, "I2": -0.6}, "work_function_eV": {"clean": 4.54, "with_it": 4.34}, "d_band_centre_of_the_bonded_atoms_when_clean_eV": 1.02, "moment_of_the_cell_μB": {"clean": 2.07, "with_it": 4.8}, "largest_move_of_a_slab_atom_Å": 0.29, "wavenumbers_cm-1": "1 46 98 165 172 223", "structure_Å": "Ti1 0.00 0.00 1.24; I2 -1.33 -2.30 2.50; Ti(s) 0.20 0.14 -1.29; Ti(s) -2.01 2.02 -0.19; Ti(s) 2.80 1.06 -0.20; Ti(s) -0.40 -2.63 -0.18; Si(s) -2.03 -0.58 -0.26; Si(s) 0.49 2.38 0.13; Si(s) 1.92 -1.31 0.08"}}, "doubts": ["Some of these results are doubtful; see the notes after them."], "notes_on_the_results": {"doubts": ["TiI* has no spin in r²SCAN+rVV10, which would make the slab a stronger magnet. Its energy includes rev-vdW-DF2's change with spin less the clean slab's, of -0.07 eV.", "Ti* has no spin in r²SCAN+rVV10, which would make the slab a stronger magnet. Its energy includes rev-vdW-DF2's change with spin less the clean slab's, of -0.09 eV.", "I* has no spin in r²SCAN+rVV10, which would make the slab a stronger magnet. Its energy includes rev-vdW-DF2's change with spin less the clean slab's, of -0.03 eV.", "I* had the program's warning on its electronic state: unconfirmed state.", "On a rigid slab the saddle has no imaginary mode, so its lowest one is left out of the rates.", "The top has no spin in r²SCAN+rVV10, which would make the slab a stronger magnet. Its energy includes rev-vdW-DF2's change with spin less the clean slab's, of -0.07 eV."]}, "run_times": ["a search for a fragment's poses with the learned potential PET-MAD (92 atoms): 239 s on 16 vCPUs (Intel Xeon).", "a search for a step's saddles with the learned potential PET-MAD (92 atoms): 544 s on 16 vCPUs (Intel Xeon).", "rev-vdW-DF2 search for a saddle and its ends in our DFT code, with the learned potential PET-MAD choosing the steps (92 atoms): 1,026 s on 16 vCPUs (AMD EPYC).", "rev-vdW-DF2 relaxation of a slab in our DFT code (90 atoms): 360 s on 16 vCPUs (AMD EPYC).", "rev-vdW-DF2 single point on a slab in our DFT code, with a search for lower electronic states, 5 runs (90 to 92 atoms): 80 to 2,087 s each on 16 vCPUs (AMD EPYC, Intel Xeon).", "r²SCAN+rVV10 single point on a slab in our DFT code, with a search for lower electronic states, 2 runs (90 to 92 atoms): 187 to 265 s each on 16 vCPUs (AMD EPYC).", "optB88-vdW single point on a slab in our DFT code, with a search for lower electronic states, 2 runs (90 to 92 atoms): 1,603 to 2,114 s each on 16 vCPUs (Intel Xeon).", "RPBE single point on a slab in our DFT code, with a search for lower electronic states, 2 runs (90 to 92 atoms): 630 to 799 s each on 16 vCPUs (AMD EPYC).", "searches for saddles and their ends with a learned potential, and not DFT (92 atoms): 17 s on one shared H100.", "rev-vdW-DF2 force constants of an adsorbate by finite differences in our DFT code (92 atoms): 401 s on 16 vCPUs (AMD EPYC)."]}